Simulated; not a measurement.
{"formula": "Pd2TiTe6", "space_group": "C2/m", "property": "Bader charges", "method": {"name": "r²SCAN+rVV10, with Bader's analysis of the density", "program": "our DFT code", "known_error": "In our tests on over 100 crystals, our DFT code's and VASP's mean charges of an element differed by 0.01 e in the median, and by about 0.3 e at most, in perchlorates, where our DFT code's match a calculation with all the electrons."}, "notes": ["Sites are numbered by element in the order of the structure's list, and are given only where an element's atoms differ by 0.05 e or more.", "A Bader charge is not an oxidation state: in a salt it's usually smaller, and in an alloy it also counts how the atoms share the space.", "Our own script averages the atoms' charges, and gives any maximum of the density on a bond between two like atoms of a non-metal or metalloid to those atoms.", "Electrons between the atoms, as in an electride, count as an atom's unless the density has a maximum there.", "The values leave out spin–orbit coupling."], "structure": {"cell": {"a": 12.737, "b": 3.909, "c": 10.99, "beta": 116.56}, "sites": [["Pd", "4i", 0.336, 0, 0.6711], ["Ti", "2a", 0, 0, 0], ["Te", "4i", 0.0012, 0, 0.7491], ["Te", "4i", 0.3279, 0, 0.9147], ["Te", "4i", 0.3246, 0, 0.4227]], "relaxed_in": "r²SCAN+rVV10", "starting_structure": "a calculated one from the Alexandria database"}, "values": {"mean_charges_e": {"Pd": -0.14, "Ti": 1.51, "Te": -0.2}, "charges_of_unlike_sites_e": {"Te1": -0.25, "Te2": -0.52, "Te3": 0.16}, "mean_basin_volumes_Å3": {"Pd": 17.6, "Ti": 11.0, "Te": 33.1}}, "ground_state": {"method": "r²SCAN+rVV10", "program": "our DFT code", "energy_above_hull_meV_per_atom": 82, "magnetic_order": "none"}, "run_times": {"this_property": ["Our DFT code, r²SCAN+rVV10 single point with Bader charges (9 atoms, 432 k-points): 20 s on 16 vCPUs (AMD EPYC)."]}}